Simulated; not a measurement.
{"formula": "La8P3OSe4", "space_group": "R-3m", "property": "relaxed structure and formation energy", "method": {"name": "r²SCAN+rVV10", "program": "dft"}, "notes": ["A learned potential took the relaxation's first steps, and DFT finished it. No distortion of lower symmetry was looked for, except any that an order of spins or orbitals brings, so the crystal may be unstable against one.", "The hull is built from a list of measured and predicted phases of these elements, in the same method. Most of those were relaxed by a learned potential and then loosely by DFT, which in a few left the potential's cell as it was.", "The states at the Fermi level are averaged over about 0.1 eV.", "A label such as La1 counts that element's sites, in the structure's order.", "Our list of phases has no other structure of this formula, so none was compared."], "values": {"formation_energy_eV_per_atom": -2.203, "energy_above_hull_meV_per_atom": 72, "cohesive_energy_eV_per_atom": 5.84, "band_gap_eV": 0.0, "states_at_fermi_level_per_eV_per_atom": 0.38, "unenhanced_sommerfeld_coefficient_mJ_per_K2_per_mol_of_atoms": 0.9, "density_g_per_cm3": 6.02, "volume_Å3_per_atom": 26.5, "magnetic_order": "none", "dimensions_of_bonding": 3, "is_polar": false, "nearest_neighbours_Å": {"La–O": 2.8, "La–P": 2.92, "La–Se": 3.05}, "neighbours": {"La1": "3 P at 2.92 Å and 3 Se at 3.05 Å [LaP₃Se₃ octahedron]", "La2": "1 O at 2.80 Å, 2 P at 2.92 Å and 3 Se (2 at 3.06 and 1 at 3.17 Å) [LaOP₂Se₃ octahedron, angles 84 to 94°]", "P": "6 La at 2.92 Å", "O": "6 La at 2.80 Å", "Se1": "6 La at 3.17 Å", "Se2": "6 La (2 at 3.05 and 4 at 3.06 Å)"}, "shortest_distances_of_other_pairs_Å": {"La–La": 3.9}, "lowest_mixture_of_other_formulas": [{"formula": "La2PSe", "space_group": "R-3m", "share_of_atoms": 0.625, "formation_energy_eV_per_atom": -2.127, "structure_is_from": "Alexandria"}, {"formula": "La3PSe2", "space_group": "C2/m", "share_of_atoms": 0.188, "formation_energy_eV_per_atom": -2.187, "structure_is_by_analogy": true}, {"formula": "La2O2Se", "space_group": "P-3m1", "share_of_atoms": 0.156, "formation_energy_eV_per_atom": -3.43, "structure_is_from": "the Materials Project"}, {"formula": "La", "share_of_atoms": 0.031}], "energy_above_that_mixture_meV_per_atom": 72}, "structure": {"cell": {"a": 8.362, "c": 21.004}, "sites": [["La", "6c", 0, 0, 0.2449], ["La", "18h", 0.1603, 0.8397, 0.5746], ["P", "9d", 0.5, 0, 0.5], ["O", "3b", 0, 0, 0.5], ["Se", "3a", 0, 0, 0], ["Se", "9e", 0.5, 0, 0]], "relaxed_in": "r²SCAN+rVV10", "before_relaxation": {"source": "a calculated one from the Alexandria database", "space_group": "R-3m", "cell": {"a": 8.38, "c": 21.12}, "sites": [["La", "6c", 0, 0, 0.2445], ["La", "18h", 0.1607, 0.8393, 0.5744], ["P", "9d", 0.5, 0, 0.5], ["O", "3b", 0, 0, 0.5], ["Se", "3a", 0, 0, 0], ["Se", "9e", 0.5, 0, 0]]}}, "notes_on_the_results": {"notes": ["Through its 3 P and 3 Se, La1 shares edges with 12 La, and corners with 6 La (La–P/Se–La 180°). Through its 2 P, 1 O and 3 Se, La2 shares edges with 12 La, and corners with 6 La (La–O/P/Se–La 180°).", "The formation energy is relative to double hcp La, black P (measured enthalpies usually start from red P or else from white P, which lies higher), O₂ molecules and trigonal Se.", "No lower state came from starting with parallel or opposed spins."], "on_the_method": {"known_error": "On compounds with a large volume per atom in our tests, it missed measured formation enthalpies by 0.06 eV per atom and volumes by 1.7% on average. Its competing phases and elements may have used any of our builds. Put on one zero, their energies agreed within 0.13 meV per atom in nine of ten, but about one magnetic run in fifty ended in another state."}}, "run_times": {"relaxation_and_ground_state": ["The learned potential PET-MAD, first guess at the structure, which DFT may not use (16 atoms): 13 s on 4 vCPUs (AMD EPYC).", "r²SCAN+rVV10 single point, 3 runs (16 atoms): from 19 s (108 k-points, light settings) to 41 s (98 k-points, light settings) on 4 vCPUs (Intel Xeon), summing to 91 s.", "r²SCAN+rVV10 single point, 10 runs: from 11 s to 49 s (both of those: 16 atoms, 108 k-points, spin-polarised, light settings) on 16 vCPUs, summing to 4.6 min.", "r²SCAN+rVV10 relaxation (16 atoms, 98 k-points, 4 steps): 14 s on 16 vCPUs (Intel Xeon).", "r²SCAN+rVV10 single point with band energies (16 atoms, 5×5×5 k-mesh, bands at 65 k-points): 20 s on 16 vCPUs (Intel Xeon).", "Together these used 90 vCPU-minutes."]}}